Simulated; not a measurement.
{"formula": "La2Cu2Ga", "space_group": "Cmmm", "property": "optical response and colour of a metal", "method": {"name": "r²SCAN", "program": "dft", "known_error": "In our tests on 21 metals, its reflectance near 633 nm missed the measured one by 4 percentage points in the median, but by 19 to 28 in copper, TiN and AuAl₂, and in an earlier test by 38 in VN."}, "notes": ["The spectrum is that of independent particles, without local fields or spin–orbit coupling. The free electrons' damping isn't calculated, but taken as 0.1 eV. The transitions between bands are smeared by 0.1 eV, and their lifetimes, which would smooth peaks and dips, are left out.", "A reflectance is a flat surface's at normal incidence, and the colour is that of its mirror reflection in daylight. They and ε are means over polarisations. The film is free-standing and has that mean ε, and the sunlight is AM1.5G. The sphere is far smaller than the wavelength, and a value for a range is a mean over photon energy.", "r²SCAN puts the filled d bands of Cu too high, so any transitions from them begin too low, in a true metal by some tenths of an eV. r²SCAN misplaces the f levels of La, so the transitions from or to them are unreliable.", "The lowest plasmon is taken as the first energy at which ε₁ rises through zero with an ε₂ under 2, or under 5 if that zero is sharp. The strongest peak of energy loss can lie far higher. Over 8 eV ε₁ often grazes zero, so the plasmon can be many eV wide, and another zero could have counted. Its energy hasn't been tested against measurement."], "structure": {"cell": {"a": 4.31, "b": 13.993, "c": 3.749}, "sites": [["La", "4i", 0, 0.1203, 0], ["Cu", "4j", 0, 0.298, 0.5], ["Ga", "2c", 0.5, 0, 0.5]], "relaxed_in": "r²SCAN", "starting_structure": "a guess, made by putting other elements into a known structure and scaling its cell"}, "values": {"unscreened_plasma_energy_of_free_electrons_eV": 3.78, "least_unscreened_plasma_energy_over_polarisations_eV": 3.3, "polarisation_of_plasmon_and_onset": "along c", "lowest_plasmon_eV": 11.15, "interband_onset_eV": null, "reflectance_percent": {"450 nm": 55, "550 nm": 59, "633 nm": 57, "650 nm": 57}, "permittivity_at_633_nm": {"ε1": -4.1, "ε2": 19}, "interband_ε2": {"0.5 eV": 83, "0.75 eV": 68, "1 eV": 35, "1.25 eV": 23, "1.5 eV": 20, "2 eV": 19, "3 eV": 9.2, "5 eV": 7.1}, "plasmonic_quality_−ε1/ε2_at_633_nm": 0.22, "colour_CIELAB": {"L*": 81, "a*": -3, "b*": 3, "C*": 4}, "sunlight_absorbed_by_an_opaque_piece_percent": 37, "daylight_through_a_10_nm_film_percent": 25, "width_of_hyperbolic_range_eV": 0.0, "absorption_of_a_small_sphere_in_water_um2_per_um3": {"400 to 700 nm": 20, "700 to 1350 nm": 5.7}, "mean_interband_ε2_from_800_to_2500_nm": 43}, "ground_state": {"method": "r²SCAN", "program": "dft", "energy_above_hull_meV_per_atom": 42, "magnetic_order": "none"}, "notes_on_the_results": {"notes": ["The free electrons' plasma energy is 3.78 eV (3.8 along a, 3.3 along b and 4.2 along c). The plasmon is given for light polarised along c, where the crystal conducts best. That polarisation's ε₁ first rises through zero at 2.80 eV, but with an ε₂ of 10 that is too damped to count as a plasmon. The lowest zero that is sharp, or has little loss, is the plasmon at 11.15 eV.", "For light polarised along c, the ε₂ of the transitions between bands is already over 1 at 0.3 eV, the lowest energy that is looked at, so no onset is given. A clear window, in which it stays under 1 just above the plasmon, is looked for only where the plasmon lies under 5 eV.", "At 633 nm, by axis, ε is −9.1 + 19i along a, −1.0 + 18i along b and −2.2 + 20i along c. Depending on the polarisation, it reflects 64% along a, 53% along b and 56% along c, a contrast of 11 points.", "The absorption of a small sphere of it in water has no strong, clear peak between 0.5 and 5 eV, but rises to 69 μm² per μm³ by 5 eV. The sphere's plasmon needs ε₁ near −3.5 and a small ε₂.", "From 4.16 eV to 4.65 eV, ε₁ is negative for one polarisation and positive for another, and that is the widest of several such stretches. But to count as hyperbolic it has to be larger in size than ε₂ in both, and no such range is 0.05 eV wide. Within that stretch it comes nearest at 4.40 eV, where ε is 0.79 + 6.4i along a, −0.49 + 7.8i along b and −3.0 + 8.6i along c."]}, "run_times": {"this_property": ["r²SCAN single point with independent-particle optics (5 atoms, 576 k-points, 288-point k-mesh for the optics, 95 bands, k·p interpolation between the k-points): 55 s on 4 vCPUs (Intel Xeon)."]}}